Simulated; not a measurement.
{"formula": "La2PuTaN5", "space_group": "Cmc2_1", "property": "orbital make-up of the electronic states", "method": {"name": "r²SCAN, with Löwdin's projections of the states", "program": "our DFT code", "known_error": "In our tests on 61 crystals, our DFT code and VASP agreed within 0.05 eV on a centre and 1 point on a share nine times in ten, but another choice of orbitals often changes a share by 10 to 60% of itself, and typically moves a centre by 0.1 eV, or by 0.3 for an early metal's d and 0.7 for a metal's p."}, "notes": ["Our DFT code projects the states on free atoms' orbitals, made orthogonal by Löwdin's method, and our own script averages over energy, so counts and shares are approximate.", "A shell's centre is the mean energy of the middle 80% of its filled states, over all its element's atoms, and its marks are the means around their 10% and 90% points. Its count includes its share of the bonds, so a formally empty shell has one too.", "What a shell has below the lowest energy that is counted, as in the 2s bands of N, O and F, is left out, so its count can be short.", "Energies are from the valence-band top, and states are counted down to −12 eV. A shell may have gaps between its marks, so its centre is a mean and needn't be a level. Weight in a distant band can pull a mark far out, and the centre too.", "In reality the 5f states of Pu are much changed by spin–orbit coupling and by correlation, which are left out, so their figures are only a rough guide.", "The shares of the highest filled and the lowest empty state are means over any states that are degenerate with them. Those within 0.3 eV can differ, since a flatter band nearby can outweigh that state.", "The rest of the states lies in shells that aren't named, such as most elements' outer s, or in no orbital, as between the atoms. Most metals' empty p shells aren't projected on, so their neighbours' counts and shares take in part of that weight.", "The d shells of La and Pu are wide enough to take in part of the neighbours' states, so their weight in the filled states can be too high.", "The f shell of La is empty in the free atom, so its count is mixed in from other states, and its weight in the filled states depends much on the projection.", "r²SCAN puts the empty f levels of La too low, so their share of the lowest empty states can be too high.", "These states are calculated without spin–orbit coupling, which would split Ta 5d.", "The remaining notes are on the crystal's structure and ground state.", "A partly filled 5f shell has several states in r²SCAN, and a calculation can end in one that is up to 0.1 eV per atom above the lowest, with another gap and another ranking of the magnetic orders.", "r²SCAN puts the filled 5f levels of plutonium too high and the empty ones too low, so the real gap may be much wider than r²SCAN's.", "r²SCAN can choose the wrong magnetic order, or give one to a crystal that really has none."], "caution": "The crystal's structure or ground state is in some doubt; see the notes after the results.", "values": {"filled_shells": {"La 5d": {"electrons_per_atom": 1.3, "centre_eV": -3.03, "lower_mark_eV": -4.6, "upper_mark_eV": -1.5}, "La 4f": {"electrons_per_atom": 0.2, "centre_eV": -2.29, "lower_mark_eV": -3.9, "upper_mark_eV": -0.9}, "Pu 6d": {"electrons_per_atom": 1.6, "centre_eV": -3.21, "lower_mark_eV": -4.9, "upper_mark_eV": -1.6}, "Pu 5f": {"electrons_per_atom": 5.0, "centre_eV": -1.14, "lower_mark_eV": -2.8, "upper_mark_eV": -0.3}, "Ta 5d": {"electrons_per_atom": 2.7, "centre_eV": -4.17, "lower_mark_eV": -5.2, "upper_mark_eV": -2.6}, "N 2p": {"electrons_per_atom": 3.9, "centre_eV": -2.96, "lower_mark_eV": -4.8, "upper_mark_eV": -1.6}}, "shares_within_0.3_eV_of_the_valence_band_top_percent": {"Pu 5f": 65, "N 2p": 23, "La 5d": 4, "La 4f": 2, "Pu 6d": 2, "Ta 5d": 1, "the rest": 3}, "shares_within_0.3_eV_of_the_conduction_band_bottom_percent": {"La 5d": 36, "Pu 5f": 31, "Pu 6d": 13, "N 2p": 7, "La 4f": 5, "Ta 5d": 4, "the rest": 4}, "shares_of_the_highest_filled_state_percent": {"Pu 5f": 48, "N 2p": 38, "La 5d": 3, "La 4f": 3, "Pu 6d": 2, "Ta 5d": 1, "the rest": 4}, "shares_of_the_lowest_empty_state_percent": {"La 5d": 49, "Pu 6d": 19, "Pu 5f": 12, "N 2p": 8, "La 4f": 5, "Ta 5d": 2, "the rest": 5}, "other_spins_edge_below_the_valence_band_top_eV": 0.96, "other_spins_edge_above_the_conduction_band_bottom_eV": 0.3, "top_and_bottom_have_opposite_spins": false}, "structure": {"cell": {"a": 3.559, "b": 14.358, "c": 10.856}, "sites": [["La", "4a", 0, 0.1127, 0], ["La", "4a", 0, 0.1408, 0.4174], ["Pu", "4a", 0, 0.2155, 0.6962], ["Ta", "4a", 0, 0.4889, 0.2312], ["N", "4a", 0, 0.0507, 0.664], ["N", "4a", 0, 0.2815, 0.0557], ["N", "4a", 0, 0.3043, 0.3252], ["N", "4a", 0, 0.3816, 0.6831], ["N", "4a", 0, 0.4933, 0.9061]], "relaxed_in": "r²SCAN", "starting_structure": "a calculated one from the Alexandria database"}, "ground_state": {"method": "r²SCAN", "program": "our DFT code", "energy_above_hull_meV_per_atom": 22, "magnetic_order": "ferromagnetic"}, "notes_on_the_results": {"notes": ["The remaining notes are on the crystal's structure and ground state.", "The ground state's moments on plutonium are the spins alone, without the orbital moments that spin–orbit coupling brings. The real moments on plutonium, and their order, may be quite different, or they may vanish."]}, "run_times": {"this_property": ["Our DFT code, r²SCAN single point with density of states (18 atoms, 243 k-points, 1,280-point k-mesh for the density of states, spin-polarised): 5.9 min on 16 vCPUs (Intel Xeon)."]}}